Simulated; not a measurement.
{"material": "amorphous Ga₁₂Te₈₈", "family": "selector and phase-change alloys", "design": {"base": "Te", "second": "Ga", "second_percent": 12, "third": null, "third_percent": 0, "fourth": null, "fourth_percent": 0}, "nominal_atomic_percent": {"Ga": 12.0, "Te": 88.0}, "method": "One cell of this glass, which learned potentials quenched from the melt and DFT then relaxed. One cell's values scatter about the glass's. The melts were cooled under a load, which was chosen to bring six trial glasses near their measured densities. So fast a quench leaves more disorder than a real glass has, and the composition may really crystallise or unmix. VASP then calculated the cells in r²SCAN+rVV10 at one k-point, without spin. A cell counts as relaxed if no force is over 0.15 eV/Å. A learned potential proposes how the ions follow a strain or a field, and directions in which it slides are pinned. That can leave one cell's modulus a fifth too high. The moduli are Voigt's averages, an upper bound. Neighbours are counted within 0.4 Å of the sum of their covalent radii but not across four-membered rings, and their means are over the atoms. The mean bond length averages each kind of bond's median. The formation energy is from the elements' crystals and molecules, whose runs had their own cutoff and k-meshes, with no correction. The electrons' responses are plain r²SCAN's. The spectrum is of independent electrons on a finer mesh, with the empty bands raised by HSE06's shift. Tauc's line is fitted where α is 100,000 to 400,000 per cm. The index is at 1550 nm, from that spectrum alone. The index leaves out the defects' absorption, below the Tauc gap or under 0.25 eV in r²SCAN. A nearly gapless cell's index can be a fifth from the others'.", "check_against_measurements": {"summary": "Against measurements on chalcogenide films and glasses, this method's mean error, and its root-mean-square error in a change, were: density 3% low and 4% (32 cases, and 1 with no value); Young's modulus 14% low and 20% (32 cases); index 7% high and 11% (18 cases); dielectric constant κ 4% high and 24% (8 cases, and 2 with no value); Tauc gap 22% low and 29% (27 cases). Over amorphous materials of all sorts, they were 1% high and 2% for 50 bond lengths, and 1% high and 13% for 53 coordination numbers. Between like materials the Tauc gap did no better than predicting no change. There were too few cases to judge dielectric constant κ. No formation energy or thermal conductivity was compared.", "properties": {"density": {"bar": "met", "least_change_taken_as_resolved": "10%"}, "Young's modulus": {"bar": "missed, with an error in a change of 20%, against a bar of 13% and 44% for predicting no change", "least_change_taken_as_resolved": "22%"}, "refractive index": {"bar": "missed, with an error in a change of 11%, against a bar of 3.5% and 22% for predicting no change", "least_change_taken_as_resolved": "13%"}, "mean bond length": {"bar": "missed, with an error in a change of 2.7% among films, against a bar of 2% and 22% for predicting no change", "least_change_taken_as_resolved": "4%"}, "mean coordination number": {"bar": "missed, with an error in a change of 13% (15% among films), against a bar of 10% and 69% for predicting no change", "least_change_taken_as_resolved": "17%"}}, "failed": {"Tauc gap, between like materials": "an error in a change of 29%, against a bar of 9% and 24% for predicting no change"}}, "atoms_in_the_cell": {"Ga": 12, "Te": 88}, "density_g_per_cm3": 5.656, "youngs_modulus_gpa": 19.47, "mean_coordination": 2.58, "mean_bond_length_angstrom": 2.783, "formation_energy_ev_per_atom": -0.005, "bulk_modulus_gpa": 16.624, "shear_modulus_gpa": 7.461, "failures": [], "structure_from_the_learned_potential": {"cubic_cell_side_angstrom": 15.175, "positions_angstrom": {"Ga": [[7.954, 3.542, 0.939], [9.376, 4.776, 8.817], [11.316, 1.282, 0.561], [2.214, 10.67, 4.2], [4.563, 0.134, 5.801], [10.797, 11.405, 10.529], [14.523, 12.448, 11.471], [12.127, 10.73, 14.006], [13.195, 10.98, 7.975], [1.763, 14.392, 2.356], [7.988, 1.995, 6.626], [4.275, 1.727, 2.108]], "Te": [[2.944, 11.584, 11.516], [12.371, 5.688, 11.738], [0.363, 0.962, 0.911], [9.146, 4.332, 6.209], [13.74, 13.534, 8.185], [12.234, 3.513, 6.759], [11.634, 2.687, 2.801], [9.968, 2.224, 12.3], [7.044, 5.189, 9.875], [10.105, 13.574, 2.815], [13.336, 6.357, 3.554], [1.89, 4.733, 2.985], [12.941, 6.9, 7.671], [8.199, 1.244, 4.128], [5.249, 14.285, 13.424], [0.319, 7.508, 14.087], [3.412, 13.023, 0.919], [8.146, 8.523, 6.017], [1.069, 5.56, 5.506], [14.619, 10.051, 10.158], [8.71, 1.158, 0.181], [8.215, 10.976, 4.533], [1.157, 9.301, 6.176], [14.976, 5.644, 9.006], [1.674, 7.249, 11.669], [5.415, 2.706, 13.132], [7.003, 2.241, 10.886], [2.7, 1.004, 4.123], [13.729, 9.986, 5.64], [2.596, 2.511, 0.243], [5.636, 11.176, 14.002], [6.45, 14.218, 4.25], [7.379, 14.548, 11.665], [14.072, 3.946, 2.239], [11.977, 9.41, 11.758], [0.292, 12.365, 3.302], [4.477, 11.69, 5.14], [14.091, 1.611, 10.324], [6.704, 4.949, 14.294], [8.021, 7.228, 1.013], [7.655, 11.455, 0.68], [11.974, 8.585, 0.487], [1.26, 10.755, 0.493], [5.795, 9.936, 8.057], [10.993, 13.02, 5.365], [9.71, 5.167, 1.967], [9.202, 0.515, 8.489], [7.647, 13.295, 7.659], [5.712, 14.761, 1.334], [11.6, 0.604, 6.148], [6.05, 3.484, 3.011], [14.103, 5.046, 13.842], [3.316, 4.13, 6.402], [8.589, 11.444, 11.909], [2.084, 10.539, 9.031], [10.595, 7.041, 9.161], [14.253, 12.248, 14.092], [3.443, 13.434, 7.244], [4.225, 7.648, 7.735], [0.19, 13.955, 5.767], [10.511, 7.641, 4.57], [4.653, 8.406, 11.401], [5.48, 1.992, 7.336], [1.038, 3.067, 11.801], [9.382, 8.138, 13.891], [9.899, 5.39, 12.959], [10.604, 10.777, 8.05], [14.774, 2.87, 7.951], [5.185, 8.312, 14.058], [12.24, 13.623, 10.774], [10.118, 12.53, 14.062], [6.402, 5.972, 7.046], [3.343, 4.585, 9.244], [12.558, 2.006, 13.547], [13.788, 0.721, 4.46], [2.967, 9.139, 2.219], [10.36, 9.823, 2.783], [6.195, 7.228, 4.301], [5.954, 10.156, 2.835], [12.266, 14.045, 1.164], [5.556, 13.62, 9.388], [10.921, 2.809, 9.633], [14.474, 8.391, 2.05], [3.254, 4.999, 12.434], [7.286, 9.013, 10.2], [1.479, 13.935, 11.318], [4.4, 5.78, 2.201], [2.884, 1.939, 9.993]]}}, "structure_relaxed_by_dft": {"cubic_cell_side_angstrom": 15.244, "positions_angstrom": {"Ga": [[8.172, 3.449, 0.897], [9.525, 5.16, 8.915], [11.441, 1.149, 0.509], [2.156, 10.805, 4.34], [4.568, 0.247, 5.781], [10.704, 11.664, 10.709], [14.563, 12.453, 11.597], [12.2, 10.906, 14.194], [13.075, 11.045, 8.104], [1.743, 14.404, 2.415], [7.92, 2.166, 6.746], [4.28, 1.576, 1.938]], "Te": [[2.941, 11.413, 11.591], [12.793, 5.808, 11.935], [0.253, 0.796, 0.968], [9.134, 4.525, 6.347], [13.675, 13.585, 8.258], [12.055, 3.653, 6.689], [11.802, 2.583, 2.742], [10.126, 2.432, 12.388], [7.295, 5.879, 10.136], [9.814, 13.617, 2.966], [13.767, 6.302, 3.633], [2.187, 4.809, 2.225], [13.327, 6.989, 7.627], [8.108, 1.369, 4.23], [5.174, 14.319, 13.501], [0.59, 7.625, 14.269], [3.414, 13.028, 0.992], [8.207, 8.201, 5.734], [2.406, 6.491, 4.443], [14.483, 10.043, 10.318], [8.839, 1.069, 0.118], [8.236, 10.879, 4.827], [0.912, 9.41, 6.224], [15.218, 5.437, 8.912], [1.734, 7.133, 11.697], [5.598, 2.761, 13.333], [7.08, 2.141, 11.062], [2.715, 1.051, 4.05], [13.548, 10.116, 5.706], [2.496, 2.201, 0.059], [5.432, 10.976, 14.134], [6.427, 14.352, 4.27], [7.449, 14.58, 11.953], [14.281, 3.86, 2.374], [11.926, 9.612, 11.904], [0.229, 12.434, 3.38], [4.384, 11.878, 5.319], [14.221, 1.426, 9.928], [7.12, 5.0, 14.276], [8.241, 7.219, 1.042], [7.378, 11.188, 0.776], [12.096, 8.751, 0.644], [1.172, 10.875, 0.563], [5.993, 9.672, 8.068], [10.625, 13.1, 5.565], [9.856, 5.108, 2.001], [9.122, 0.718, 8.64], [7.651, 13.531, 7.884], [5.772, 14.709, 1.159], [11.545, 0.733, 6.28], [6.067, 3.439, 2.669], [14.495, 5.175, 14.033], [3.439, 4.312, 5.926], [8.564, 11.622, 12.165], [1.978, 10.657, 9.008], [11.03, 7.295, 9.109], [14.354, 12.396, 14.249], [3.328, 13.72, 7.351], [3.666, 8.212, 8.191], [0.081, 13.965, 5.849], [10.672, 7.74, 4.464], [4.416, 8.271, 11.477], [5.384, 2.104, 7.425], [0.824, 2.539, 11.582], [9.548, 8.292, 14.042], [10.277, 5.558, 13.044], [10.473, 10.948, 8.249], [14.852, 2.969, 7.629], [5.219, 8.18, 14.108], [12.344, 13.758, 10.945], [10.18, 12.628, 14.4], [5.445, 5.941, 6.935], [3.847, 4.24, 9.899], [12.701, 1.889, 13.607], [13.597, 0.562, 4.386], [2.932, 9.242, 2.352], [10.508, 9.982, 2.771], [5.515, 7.457, 4.495], [5.85, 10.253, 3.091], [12.044, 13.868, 1.3], [5.342, 13.603, 9.363], [10.997, 3.085, 9.711], [14.72, 8.434, 2.048], [3.426, 4.796, 12.559], [7.452, 8.65, 10.269], [1.523, 13.806, 11.322], [4.644, 5.263, 0.88], [3.027, 1.594, 10.15]]}}, "run_times": ["melt and quench on a learned NEP in LAMMPS, and an anneal on PET-MAD-S 1.6, 6 runs (100 atoms): 966 to 1,057 s each on 4 vCPUs (AMD EPYC).", "r²SCAN+rVV10 relaxation in VASP, 6 runs (100 atoms): 920 to 2,340 s each on 16 vCPUs (AMD EPYC, Intel Xeon).", "a step, with no result, 4 runs: 82 to 156 s each on 16 vCPUs (AMD EPYC, Intel Xeon).", "r²SCAN+rVV10 elastic constants in VASP, 6 runs (100 atoms): 1,053 to 2,297 s each on 16 vCPUs (AMD EPYC, Intel Xeon).", "HSE06 levels in VASP, 4 runs (100 atoms): 188 to 259 s each on 16 vCPUs (AMD EPYC).", "r²SCAN optical spectrum in VASP, 4 runs (100 atoms): 481 to 784 s each on 16 vCPUs (AMD EPYC, Intel Xeon)."]}